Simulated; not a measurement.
{"formula": "BaAlGe", "space_group": "P-6m2", "property": "thermal expansion", "method": {"name": "the quasi-harmonic approximation to first order (Grüneisen's relation), by finite displacements in r²SCAN", "program": "The DFT code for the forces and stresses, with our own scripts for the phonons and their sums", "known_error": "In our test of r²SCAN on 24 metals, mostly elements, the mean coefficient near 300 K was typically 10% from the measured one, and nine in ten were within 27%, while along an axis r²SCAN and PBEsol differed by up to 7 × 10⁻⁶/K in seven metals, and by 17 in a layered one."}, "notes": ["The phonons are frozen waves at 8 special wavevectors, in supercells of up to 18 atoms, with the crystal pulled and pushed by up to 0.8%.", "The modes and the stiffness are kept as at 0 K, so above 300 K a real crystal's coefficient usually rises further than these do.", "The listed modes are at the volume of 0 K, and their Grüneisen parameters are for pressure from all sides. A single mode's is less sure than a group's, above all at a low frequency.", "In a metal the axes are much less sure than their mean.", "Left out are defects, melting and other changes of phase, and any anharmonicity beyond the modes' shift with strain.", "A mean coefficient is over the directions, and at one temperature unless a range is named. The bulk moduli are Reuss's bound. Those at 0 and 300 K are the static lattice's at those temperatures' volumes, so they have only the softening that comes from swelling. The modes are grouped by frequency, and their Grüneisen parameters are weighted by heat capacity. Those, the thermal pressures and any compliances are at the volume of 0 K with zero-point motion, and the mean coefficient is the thermal pressure over three times the modulus there.", "Wavevectors q are in the reciprocal axes of the conventional cell."], "values": {"mean_linear_expansion_at_300_K_1e-6_per_K": 19.3, "expansion_by_axis_at_300_K_1e-6_per_K": {"a": 6.2, "b": 6.2, "c": 45}, "thermal_pressure_by_axis_at_300_K_MPa_per_K": {"a": 1.8, "b": 1.8, "c": 3.7}, "compliances_at_0_K_per_TPa": {"S11 + S12": 8.01, "S13": -2.23, "S33": 14.6}, "mean_linear_expansion_by_temperature_1e-6_per_K": {"100 K": 15.8, "200 K": 18.5, "300 K": 19.3, "400 K": 19.6, "500 K": null, "700 K": null, "1000 K": null, "1300 K": null}, "mean_linear_expansion_from_300_to_1000_K_1e-6_per_K": null, "fully_quasi_harmonic_expansion_at_300_K_1e-6_per_K": null, "mean_gruneisen_parameter_at_300_K": 1.92, "mean_frequency_by_third_of_the_modes_cm-1": {"lowest": 61, "middle": 105, "highest": 265}, "gruneisen_parameter_by_third_of_the_modes": {"lowest": 2.8, "middle": 1.6, "highest": 1.3}, "part_of_mean_expansion_by_third_of_the_modes_1e-6_per_K": {"lowest": 9.7, "middle": 5.5, "highest": 4.0}, "thermal_pressure_at_300_K_MPa_per_K": 2.7, "zero_point_swelling_percent_of_volume": 0.47, "volume_at_300_K_Å3_per_atom": 29.01, "density_at_300_K_g_per_cm3": 4.52, "static_bulk_modulus_GPa": 47, "bulk_modulus_at_0_K_GPa": 46, "bulk_modulus_at_300_K_GPa": 44, "heat_capacity_at_constant_pressure_at_300_K_J_per_K_mol_atoms": 24.7, "specific_heat_at_300_K_J_per_g_K": 0.313, "electrons_part_of_heat_capacity_J_per_K_mol_atoms": 0.3, "calculated_wavevectors": [{"at": "q = (1/6, 0, 0)", "percent_of_zone": 7.4, "modes_as_cm-1_and_gruneisen_parameter": [[39, 1.8], [41, 0.9], [55, 4.4], [63, 1.4], [109, 1.6], [119, 1.5], [136, 2.0], [332, 1.17], [333, 1.22]]}, {"at": "q = (1/6, 0, 1/3)", "percent_of_zone": 14.8, "modes_as_cm-1_and_gruneisen_parameter": [[22, 17.0], [61, 0.9], [66, 1.5], [84, 2.1], [99, 1.4], [116, 1.4], [130, 1.7], [332, 1.22], [332, 1.17]]}, {"at": "M", "percent_of_zone": 3.7, "modes_as_cm-1_and_gruneisen_parameter": [[41, 11.0], [77, 1.4], [88, 1.2], [91, 2.0], [107, 0.7], [114, 2.5], [188, 1.17], [309, 1.19], [317, 1.39]]}, {"at": "q = (1/2, 0, 1/3)", "percent_of_zone": 7.4, "modes_as_cm-1_and_gruneisen_parameter": [[51, 0.6], [76, 0.3], [77, 1.4], [85, 2.1], [107, 0.7], [114, 2.2], [187, 1.15], [311, 1.21], [314, 1.37]]}, {"at": "q = (1/6, 1/6, 0)", "percent_of_zone": 7.4, "modes_as_cm-1_and_gruneisen_parameter": [[48, 6.4], [63, 2.2], [64, 1.1], [82, 1.4], [116, 1.1], [130, 2.1], [145, 1.3], [317, 1.23], [325, 1.29]]}, {"at": "q = (1/6, 1/6, 1/3)", "percent_of_zone": 14.8, "modes_as_cm-1_and_gruneisen_parameter": [[26, 9.9], [65, 0.4], [74, 1.5], [85, 1.9], [112, 1.1], [121, 1.8], [148, 1.3], [317, 1.24], [323, 1.3]]}, {"at": "q = (1/3, 1/6, 0)", "percent_of_zone": 14.8, "modes_as_cm-1_and_gruneisen_parameter": [[59, 4.9], [75, 1.3], [83, 2.2], [85, 1.3], [116, 2.5], [122, 0.8], [176, 1.23], [304, 1.25], [318, 1.37]]}, {"at": "q = (1/3, 1/6, 1/3)", "percent_of_zone": 29.6, "modes_as_cm-1_and_gruneisen_parameter": [[48, 0.4], [73, 0.9], [80, 1.3], [86, 1.8], [109, 2.2], [122, 0.8], [176, 1.24], [304, 1.26], [317, 1.38]]}]}, "structure": {"cell": {"a": 4.352, "c": 5.206}, "sites": [["Ba", "1a", 0, 0, 0], ["Al", "1d", "1/3", "2/3", 0.5], ["Ge", "1f", "2/3", "1/3", 0.5]], "relaxed_in": "r²SCAN", "starting_structure": "a calculated one from the Materials Project"}, "ground_state": {"method": "r²SCAN", "program": "dft", "energy_above_hull_meV_per_atom": 0, "magnetic_order": "none"}, "notes_on_the_results": {"notes": ["As a check, a set that samples the zone more coarsely (4 special wavevectors, in supercells of up to 12 atoms) gives a mean coefficient of 19.3 × 10⁻⁶/K and a mean Grüneisen parameter of 1.92, both at 300 K. Along an axis the two sets' coefficients differ by up to 1.1 × 10⁻⁶/K. Both sets were chosen by the learned potential PET-OMAD, which gives 17.2 × 10⁻⁶/K for the mean coefficient at 300 K, on a structure that the potential relaxed and DFT didn't.", "By 500 K its length along an axis has changed by over 1.7%, beyond which this first-order theory isn't trusted. At face value, and if the crystal stays solid, its mean coefficients in 10⁻⁶/K are 19.7 at 500 K, 19.9 at 700 K, 20.0 at 1000 K, 20.1 at 1300 K and an average of 19.8 from 300 to 1000 K, none of which is counted as a result.", "The full quasi-harmonic approximation, which lets the crystal soften as it swells, runs away by 300 K. So the first-order values are less sure than usual, above all along an axis. Here the full approximation takes each frequency as a straight line in the strain. In our test on seven cubic crystals, a fifth to a third of its rise over the first-order value came from that simplification.", "In the coarser set of wavevectors, the Grüneisen parameters of the groups of modes differ by up to 0.03, and their mean frequencies by up to 1%.", "No mode at these wavevectors has a negative Grüneisen parameter.", "In DFT the crystal has no imaginary mode at the wavevectors that were calculated for these numbers, near the volume that zero-point motion gives it. The electrons are smeared by 0.25 eV, which can hide an instability that comes from states near the Fermi level. The crystal is stable throughout the zone in the learned potential PET-OMAD, on a structure that the potential relaxed and DFT didn't. But in the learned potentials PET-MAD and PET-OMat, which relax the structure in place of DFT, the crystal has imaginary modes of 25i and 25i cm⁻¹ at rest or under a slight strain. None of the distortions that DFT tried, which a separate search in learned potentials chose and which were frozen in with nothing relaxed, lowers its energy by as much as 0.3 meV per atom. If it has a very soft mode after all, so few wavevectors miss what that adds.", "A separate calculation of its harmonic spectrum, by frozen waves, found no imaginary mode at its own wavevectors."]}, "run_times": {"this_property": ["The learned potential PET-OMAD, relaxation, and quasi-harmonic phonons in supercells (3-atom unit cell): 36 s on 4 vCPUs (Intel Xeon).", "The learned potential PET-MAD, relaxation, and quasi-harmonic phonons in supercells (3-atom unit cell): 38 s on 4 vCPUs (Intel Xeon).", "The learned potential PET-OMat, relaxation, and quasi-harmonic phonons in supercells (3-atom unit cell): 33 s on 4 vCPUs (Intel Xeon).", "The learned potential PET-MAD, search for soft phonons and shears in small supercells, with nothing relaxed (3-atom unit cell, 17 irreducible q-points): 24 s on 4 vCPUs (Intel Xeon).", "The learned potential PET-OMat, search for soft phonons and shears in small supercells, with nothing relaxed (3-atom unit cell, 17 irreducible q-points): 21 s on 4 vCPUs (Intel Xeon).", "r²SCAN single point, 29 runs: from 10 s (6 atoms, 720 k-points) to 52 s (6 atoms, 168 k-points) on 4 vCPUs, summing to 12 min.", "r²SCAN single point, 205 runs: from 6 s (12 atoms, 96 k-points) to 62 s (18 atoms, 60 k-points) on 16 vCPUs, summing to 56 min.", "Together these used 16 vCPU-hours."]}}